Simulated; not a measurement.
{"formula": "RhZrTe2", "space_group": "P2_1/c", "property": "Bader charges", "method": {"name": "r²SCAN+rVV10, with Bader's analysis of the density", "program": "our DFT code", "known_error": "In our tests on over 100 crystals, our DFT code's and VASP's mean charges of an element differed by 0.01 e in the median, and by about 0.3 e at most, in perchlorates, where our DFT code's match a calculation with all the electrons."}, "notes": ["Sites are numbered by element in the order of the structure's list, and are given only where an element's atoms differ by 0.05 e or more.", "A Bader charge is not an oxidation state: in a salt it's usually smaller, and in an alloy it also counts how the atoms share the space.", "Our own script averages the atoms' charges, and gives any maximum of the density on a bond between two like atoms of a non-metal or metalloid to those atoms.", "Electrons between the atoms, as in an electride, count as an atom's unless the density has a maximum there.", "The values leave out spin–orbit coupling."], "structure": {"cell": {"a": 8.284, "b": 6.696, "c": 8.349, "beta": 118.35}, "sites": [["Rh", "4e", 0.1172, 0.1564, 0.0676], ["Zr", "4e", 0.0194, 0.5275, 0.8105], ["Te", "4e", 0.232, 0.7405, 0.656], ["Te", "4e", 0.3293, 0.2404, 0.9175]], "relaxed_in": "r²SCAN+rVV10", "starting_structure": "a calculated one from the Alexandria database"}, "values": {"mean_charges_e": {"Rh": -0.71, "Zr": 1.64, "Te": -0.47}, "charges_of_unlike_sites_e": {"Te1": -0.52, "Te2": -0.41}, "mean_basin_volumes_Å3": {"Rh": 19.1, "Zr": 14.3, "Te": 34.2}}, "ground_state": {"method": "r²SCAN+rVV10", "program": "our DFT code", "energy_above_hull_meV_per_atom": 70, "magnetic_order": "none"}, "run_times": {"this_property": ["Our DFT code, r²SCAN+rVV10 single point with Bader charges (16 atoms, 240 k-points): 53 s on 16 vCPUs (Intel Xeon)."]}}